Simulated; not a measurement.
{"step": "Ru(CH3C(O)CHC(CH2)O)(acac)(CO)2* → Ru(acac)(CO)2* + CH3C(O)CHC(CH2)O*", "abbreviations": {"acac": "acetylacetonate, C5H7O2"}, "face": "Ru(0001)", "about": "Part of a network of reactions for the thermal atomic layer deposition of Ru on itself. The slab was cut from the crystal at rev-vdW-DF2's lattice (a = 2.711, c = 4.276 Å), and is 6.4 Å thick, with its lowest 50% of atoms held. In rev-vdW-DF2's tests of this slab with Cl, CO and an adatom, a finer k-mesh than the energies' moved an energy of adsorption by up to 0.01 eV (0.5%), a wider cell (where the site was the same) by 0.01 eV (0.6%), and more held layers by 0.07 eV (3.3%), where the percentages are of those energies' mean size.", "method": "Plane-wave PAW DFT in our DFT code. rev-vdW-DF2 made the structures and vibrations, from starts that learned potentials proposed, and r²SCAN+rVV10, optB88-vdW and RPBE are single points on those structures. optB88-vdW is close kin to rev-vdW-DF2, so their agreement shows little, and RPBE has no dispersion, so it binds large fragments too weakly. A star marks what is adsorbed. Each fragment is alone in its cell on a clean face, where a film that grows is crowded and rough. Energies are electronic, with no zero-point energy unless they say so. The slab is Ru100, with its lowest 50 atoms held, in a cell of 1.59 nm² by 27.5 Å, with a dipole correction. Its k-mesh is 2×2 shifted for structures and 3×3 shifted for energies, which are extrapolated from a Gaussian smearing of 0.2 eV. Each energy had a search for lower electronic states. rev-vdW-DF2's also tested for a magnet, and the other methods have spin only where it found one. Wavenumbers are with the slab held still, so by the reduced mass the stretch of a bond to one of its atoms is too low, by up to about half where that atom is much the lighter. Reactants and products are each at their lowest found, and apart, from runs that aren't among those timed here. Atoms count as bonded within 1.22 times the sum of their covalent radii plus 0.1 Å, and hollows of different stacking aren't told apart.", "search": "The learned potential PET-MAD began 32 scans, and refined the lowest, which it also tried at 24 other places. Another learned potential climbed from 32 copies of the lowest tops. A second search began from a low pose of Ru(CH3C(O)CHC(CH2)O)(acac)(CO)2* that DFT had relaxed. DFT tried 2 of the lowest paths, and a lower one may exist. Moves between sites and conformers are taken to be faster than the step. One calculator jumped between all these structures, which is the likely cause of any warning on its trajectory's energy.", "known_errors": ["Against 15 barriers of small molecules on Ru, Rh, Ir and NiAl, derived from measurements (three are those of functionals that match molecular beams, one of them RPBE), the mean absolute error was 0.41 eV (46% of the mean size) in rev-vdW-DF2, 0.50 (55%) in r²SCAN+rVV10, 0.35 (39%) in optB88-vdW and 0.16 (18%) in RPBE. On average rev-vdW-DF2 put the 7 from the gas 0.56 eV (77%) too low, the 5 splittings on the surface 0.29 eV (31%) too low and the 3 recombinations 0.28 eV (22%) too high. In rev-vdW-DF2, 29 differences between them of over 0.2 eV (0.87 on average) were 58% off, and 86% had the right sign. So rev-vdW-DF2 missed our pass mark (0.2 eV and 25%, with differences under 50% off and 85% right in sign). RPBE met it. Trends between faces are barely tested. No measured case had a halogen, a precursor or a large ligand, or was on Mo or a silicide.", "In all 26 whole reactions that were checked against tabulated enthalpies (of metal halides, carbonyls and RuO₄), all four methods put the way from the gaseous precursor to the film too far uphill, by a mean 1.6 to 1.9 eV a molecule (47% to 57% of the mean size). Their spread doesn't show this error, and how it's shared among the steps is unknown.", "A random 162 steps were searched again on PET-MAD alone, about three times as hard and from another seed. In rev-vdW-DF2 its top was over 0.1 eV lower (about 14% of a typical barrier) in 24, and that much higher in 11. Only 10 of the lower ones were converged saddles that lead to the products, and those were at most 0.5 eV lower.", "As a test of the program alone, VASP made r²SCAN+rVV10 single points on the same structures for 1099 steps of smaller fragments without spin. Its barriers differed from our DFT code's by a mean 0.004 eV (0.6% of their mean size), and by at most 0.03."], "outcome": "On the lowest proposed path DFT found no saddle, and its start relaxed straight to the products. The top is no stationary point: DFT relaxed it with its reacting coordinates held where PET-MAD's path was highest, and with springs on any other bond within the adsorbate that was about to part. Its distances from the slab were held too, as a first relaxation slid away from that point or was otherwise unsound.", "top_above_the_reactants_eV": {"rev-vdW-DF2": 0.51, "r²SCAN+rVV10": 0.58, "optB88-vdW": 0.52, "RPBE": 0.57, "range": "0.07 eV, 13% of their mean size (0.07 eV without RPBE)"}, "reaction_energy_eV": {"rev-vdW-DF2": -0.63, "r²SCAN+rVV10": -0.58, "optB88-vdW": -0.45, "RPBE": -0.52, "range": "0.18 eV, 33% of their mean size (0.18 eV without RPBE)", "signs": "agree"}, "rates": {"about": "By transition-state theory, at kT/h over the highest in free energy of the top and the two sides, with no tunnelling, diffusion or count of equivalent paths. Where two fragments meet, a constant is per site, and is to be multiplied by both coverages. The adsorbate's atoms vibrate harmonically on a rigid slab, with imaginary modes and those under 50 cm⁻¹ raised to that, which understates the entropy of what is loosely bound.", "°C": [200, 300, 400], "forward": {"rev-vdW-DF2_zero_point_change_to_the_top_eV": -0.01, "rev-vdW-DF2_prefactor_over_the_top_at_300_°C_per_s": "5.6e+12", "log10_rate_constant_per_s": {"rev-vdW-DF2": [7.4, 8.4, 9.0], "r²SCAN+rVV10": [6.7, 7.7, 8.5], "optB88-vdW": [7.3, 8.3, 8.9], "RPBE": [6.7, 7.8, 8.5], "range": [0.7, 0.7, 0.5], "range_without_RPBE": [0.7, 0.7, 0.5]}}, "backward": {"rev-vdW-DF2_zero_point_change_to_the_top_eV": 0.03, "rev-vdW-DF2_prefactor_over_the_top_at_300_°C_per_s": "9.6e+13", "log10_rate_constant_per_s": {"rev-vdW-DF2": [1.5, 3.7, 5.3], "r²SCAN+rVV10": [1.2, 3.5, 5.1], "optB88-vdW": [3.2, 5.2, 6.5], "RPBE": [1.9, 4.1, 5.6], "range": [2.0, 1.7, 1.4], "range_without_RPBE": [2.0, 1.7, 1.4]}}}, "in_rev-vdW-DF2": {"apart": {"Ru(CH3C(O)CHC(CH2)O)(acac)(CO)2*": "Ru to 2 Ru; C to 1 Ru (×4); O to 1 Ru (×3); H to 1 Ru", "Ru(acac)(CO)2*": "Ru to 3 Ru; C to 1 Ru (×3); O to 1 Ru; C to 3 Ru", "CH3C(O)CHC(CH2)O*": "C to 1 Ru (×2); O to 1 Ru (×2)"}, "along_the_path": {"top": {"eV_against_the_top_on_the_structures_mesh": 0.0, "parting_Ru1–O6_Å": 2.71, "bonded": "Ru to 3 Ru; C to 1 Ru (×5); O to 1 Ru (×4)"}, "after": {"eV_against_the_top_on_the_structures_mesh": -0.21, "parting_Ru1–O6_Å": 3.23, "bonded": "Ru to 3 Ru; C to 1 Ru (×5); O to 1 Ru (×5); C to 2 Ru"}}, "at_the_top": {"bonds_to_the_slab_Å": {"Ru1–Ru(s)": [2.55, 2.77, 2.84], "C2–Ru(s)": [2.18], "O6–Ru(s)": [2.11], "C7–Ru(s)": [2.25], "O14–Ru(s)": [2.1], "O20–Ru(s)": [2.1], "C21–Ru(s)": [2.28], "C23–Ru(s)": [2.11], "O28–Ru(s)": [2.34], "C29–Ru(s)": [2.08]}, "own_bonds_Å": {"C2–C5": 1.44, "C5–O6": 1.33, "C5–C7": 1.47, "C7–C9": 1.43, "C9–C10": 1.5, "C9–O14": 1.29, "C15–C19": 1.5, "C19–O20": 1.29, "C19–C21": 1.45, "C21–C23": 1.5, "C23–C24": 1.52, "Ru1–O28": 2.09, "C23–O28": 1.38, "Ru1–C29": 1.95, "C29–O30": 1.22, "Ru1–C31": 1.83, "C31–O32": 1.17}, "bader_charge_e": -1.83, "bader_charges_e": {"Ru1": 0.67, "C2": -0.16, "C5": 0.61, "O6": -1.06, "C7": -0.14, "C9": 0.73, "C10": -0.01, "O14": -1.09, "C15": 0.01, "C19": 0.73, "O20": -1.08, "C21": -0.17, "C23": 0.45, "C24": 0.02, "O28": -1.03, "C29": 0.63, "O30": -1.11, "C31": 0.88, "O32": -1.12}, "work_function_eV": {"clean": 5.29, "with_it": 4.57}, "d_band_centre_of_the_bonded_atoms_when_clean_eV": -1.46, "largest_move_of_a_slab_atom_Å": 0.12, "wavenumbers_cm-1": "26 43 61 66 78 86 88 99 111 118 121 130 151 156 164 175 176 202 222 231 248 268 276 279 289 305 327 370 383 389 396 399 412 432 433 455 479 483 504 527 531 544 561 620 622 634 709 762 804 872 874 911 916 917 937 973 975 980 985 992 999 1093 1140 1150 1198 1223 1286 1332 1340 1341 1345 1356 1381 1385 1402 1405 1413 1416 1424 1431 1432 1578 1924 2770 2898 2927 2958 2991 3002 3004 3017 3039 3044 3059 3062 3107", "structure_Å": "Ru1 0.00 0.00 2.21; C2 -3.85 -1.09 2.20; H3 -2.95 -1.63 2.53; H4 -4.78 -1.48 2.62; C5 -3.73 0.34 2.16; O6 -2.54 0.93 2.10; C7 -4.96 1.14 2.28; H8 -5.80 0.59 2.72; C9 -5.02 2.56 2.42; C10 -6.24 3.17 3.07; H11 -6.70 3.91 2.38; H12 -5.90 3.74 3.95; H13 -7.00 2.43 3.35; O14 -4.07 3.38 2.12; C15 -2.31 -5.78 3.37; H16 -1.55 -6.57 3.40; H17 -3.29 -6.21 3.12; H18 -2.38 -5.33 4.38; C19 -1.95 -4.69 2.40; O20 -2.89 -3.90 2.01; C21 -0.56 -4.42 2.10; H22 0.12 -5.17 2.53; C23 0.04 -3.05 2.15; C24 1.30 -3.01 3.00; H25 2.01 -2.26 2.64; H26 1.04 -2.79 4.05; H27 1.81 -3.99 2.96; O28 -0.77 -1.94 2.23; C29 0.43 1.88 1.94; O30 0.88 2.95 2.30; C31 1.52 0.02 3.24; O32 2.53 0.09 3.81; Ru(s) -1.22 -1.24 0.04; Ru(s) 1.47 -1.11 0.04; Ru(s) 0.12 1.24 -0.02; Ru(s) -3.98 -1.19 0.03; Ru(s) -2.55 1.17 0.00; Ru(s) -5.34 1.19 0.06; Ru(s) -3.95 3.53 0.03; Ru(s) -2.66 -3.53 -0.04; Ru(s) 0.12 -3.56 0.11"}}, "notes": ["Whatever has over nine atoms other than H is in a wider cell than the rest. Each energy is taken against its own cell's clean slab.", "Another path has a saddle in rev-vdW-DF2, at +0.27 eV from this top."], "doubts": ["Some of these results are doubtful; see the notes after them."], "notes_on_the_results": {"doubts": ["Ru(acac)(CO)2* has a ligand that touches its Ru only by another atom than the usual C, which is 2.64 Å away."]}, "run_times": ["a search for a fragment's poses with the learned potential PET-MAD (132 atoms): 1,706 s on 16 vCPUs (AMD EPYC).", "a search for a step's saddles with the learned potential PET-MAD, 2 runs (132 atoms): 2,989 to 4,246 s each on 16 vCPUs (AMD EPYC, Intel Xeon).", "rev-vdW-DF2 search for a saddle and its ends in our DFT code, with the learned potential PET-MAD choosing the steps, 4 runs (132 atoms): 2,094 to 14,316 s each on 16 vCPUs (AMD EPYC, Intel Xeon).", "rev-vdW-DF2 relaxation of a slab in our DFT code (100 atoms): 82 s on 16 vCPUs (AMD EPYC).", "rev-vdW-DF2 single point on a slab in our DFT code, with a search for lower electronic states, 3 runs (100 to 132 atoms): 43 to 1,742 s each on 16 vCPUs (AMD EPYC, Intel Xeon).", "r²SCAN+rVV10 single point on a slab in our DFT code, with a search for lower electronic states, 2 runs (100 to 132 atoms): 330 to 424 s each on 16 vCPUs (AMD EPYC).", "optB88-vdW single point on a slab in our DFT code, with a search for lower electronic states, 2 runs (100 to 132 atoms): 94 to 265 s each on 16 vCPUs (AMD EPYC, Intel Xeon).", "RPBE single point on a slab in our DFT code, with a search for lower electronic states, 2 runs (100 to 132 atoms): 73 to 516 s each on 16 vCPUs (AMD EPYC, Intel Xeon).", "searches for saddles and their ends with a learned potential, and not DFT (132 atoms): 13 s on one shared H100.", "rev-vdW-DF2 relaxation of a held top in our DFT code, with the learned potential PET-MAD choosing the steps (132 atoms): 498 s on 16 vCPUs (Intel Xeon).", "rev-vdW-DF2 force constants of an adsorbate by finite differences in our DFT code, 6 runs (132 atoms): 1,997 to 4,778 s each on 16 vCPUs (Intel Xeon)."]}